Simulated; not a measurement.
{"formula": "Ti3Ni4Al", "space_group": "P4/mmm", "property": "plasma frequency and Fermi velocity", "method": {"name": "r²SCAN", "program": "The DFT code and BoltzTraP2 26.3.1", "known_error": "In our tests on 28 metals, its plasma frequencies missed the measured ones by 13% in the median and were mostly too high, most of all in the magnets Fe and FeSn, at 1.7 and 2.6 times the measured."}, "notes": ["BoltzTraP2 interpolated the bands from 189 irreducible k-points. The sums over the Fermi surface are at 300 K, without spin–orbit coupling. The plasma frequency is Drude's, unscreened. All electrons are taken to have one mean free path λ, which isn't calculated. Correlations that make electrons heavier are left out."], "caution": "The crystal's structure or ground state is in some doubt; see the notes after the results.", "values": {"plasma_frequency_eV": 4.18, "rms_fermi_velocity_1e5_m_per_s": 2.93, "resistivity_times_mean_free_path_1e-16_ohm_m2": 8.64, "lowest_plasma_frequency_eV": 3.96, "highest_plasma_frequency_eV": 4.59, "resistivity_times_mean_free_path_along_best_axis_1e-16_ohm_m2": 7.36, "resistivity_times_mean_free_path_along_worst_axis_1e-16_ohm_m2": 9.47}, "structure": {"cell": {"a": 4.203, "c": 5.885}, "sites": [["Ti", "1a", 0, 0, 0], ["Ti", "1b", 0, 0, 0.5], ["Ti", "1c", 0.5, 0.5, 0], ["Ni", "4i", 0, 0.5, 0.2473], ["Al", "1d", 0.5, 0.5, 0.5]], "relaxed_in": "r²SCAN", "starting_structure": "a calculated one from the Alexandria database"}, "ground_state": {"method": "r²SCAN", "program": "dft", "energy_above_hull_meV_per_atom": 70, "magnetic_order": "none"}, "notes_on_the_results": {"notes": ["The plasma frequency is 3.96 eV in the ab plane and 4.59 along c, with a root mean square of 4.18. On their own k-mesh, these sums have 1.01 states per eV and atom at the Fermi level.", "The resistivity times λ is 9.47 × 10⁻¹⁶ Ω m² in the ab plane and 7.36 along c, with a harmonic mean of 8.64.", "The remaining notes are on the crystal's structure and ground state.", "Started from a learned potential's guess instead, DFT relaxes the crystal into another form, with space group P4/mmm and 12.94 Å³ per atom, which is 15 meV per atom lower, and which the energy above the hull doesn't count."]}, "run_times": {"this_property": ["r²SCAN single point with band energies, 2 runs (8 atoms, 490 k-points): 32 s (bands at 84 k-points) and 38 s (bands at 189 k-points) on 4 vCPUs (Intel Xeon).", "r²SCAN single point with band energies (8 atoms, 490 k-points, bands at 320 k-points): 15 s on 16 vCPUs (Intel Xeon).", "BoltzTraP2, band interpolation and Boltzmann transport, 2 runs (8 atoms, 8 bands): 5 s (189 irreducible k-points) and 6 s (84 irreducible k-points) on 4 vCPUs (Intel Xeon).", "Together these used 9.4 vCPU-minutes."]}}